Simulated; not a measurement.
{"formula": "CaCo2O4", "space_group": "Pnma", "property": "effective masses", "method": {"name": "r²SCAN+U without spin–orbit coupling or phonons, as the bare bands' conductivity masses, averaged over each edge's carriers at 300 K", "program": "The DFT code and BoltzTraP2 26.3.1", "known_error": "We have no test on bands as narrow as its electrons' and holes', whose masses depend strongly on the functional and the U, and whose real carriers often hop as small polarons."}, "notes": ["A carrier's mass is the harmonic mean over directions.", "The distance to the next band is the least at one k-point, among the states within 0.1 eV of the edge.", "A density-of-states mass gives the effective density of states at 300 K, and can lie under the conductivity mass where a band isn't parabolic.", "The remaining notes are on the crystal's structure and ground state.", "A real form can lie above another if it is made at high pressure or temperature. DFT can also misrank two forms, as r²SCAN puts rutile above anatase, and hcp Co above bcc.", "In a compound of low-spin Fe, Co or Ni without moments, the gap in r²SCAN+U can be too wide as well as too narrow."], "structure": {"cell": {"a": 8.787, "b": 2.898, "c": 10.268}, "sites": [["Ca", "4c", 0.2386, 0.25, 0.1638], ["Co", "4c", 0.0559, 0.25, 0.3884], ["Co", "4c", 0.0839, 0.25, 0.9024], ["O", "4c", 0.0809, 0.25, 0.5719], ["O", "4c", 0.3023, 0.25, 0.8454], ["O", "4c", 0.3861, 0.25, 0.5238], ["O", "4c", 0.4688, 0.25, 0.2878]], "relaxed_in": "r²SCAN+U (U = 2.3 eV on Co)", "starting_structure": "a calculated one from the Materials Project"}, "values": {"electron_mass_mₑ": 3.7, "electron_masses_by_direction_mₑ": {"along a": 3.3, "along c": 3.8, "along b": 3.9}, "electron_density_of_states_mass_mₑ": 3.6, "effective_density_of_conduction_states_at_300_K_per_cm3": 1.7e+20, "conduction_bottom_at": "Γ", "distance_to_the_next_conduction_band_eV": 0.0, "hole_mass_mₑ": 5.8, "hole_masses_by_direction_mₑ": {"along b": 4.2, "along c": 6.0, "along a": 8.6}, "hole_density_of_states_mass_mₑ": 4.9, "effective_density_of_valence_states_at_300_K_per_cm3": 2.7e+20, "valence_top_at": "Γ", "distance_to_the_next_valence_band_eV": 0.0}, "ground_state": {"method": "r²SCAN+U", "program": "dft", "energy_above_hull_meV_per_atom": 39, "magnetic_order": "none"}, "notes_on_the_results": {"notes": ["The remaining notes are on the crystal's structure and ground state.", "The crystal lies 39 meV per atom above another structure of this formula, one from the Materials Project in space group Pmmn."]}, "run_times": {"this_property": ["r²SCAN+U single point with band energies, 6 runs (28 atoms, 162 k-points): from 15 s (bands at 48 k-points) to 66 s (bands at 241 k-points) on 16 vCPUs, summing to 3.6 min.", "BoltzTraP2, band interpolation and Boltzmann transport (28 atoms, 13 bands, 463 irreducible k-points): 18 s on 4 vCPUs (AMD EPYC).", "Together these used 59 vCPU-minutes."]}}